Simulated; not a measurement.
{"formula": "HfTaN", "space_group": "P4/nmm", "property": "phonon-limited electrical resistivity", "method": {"name": "Harmonic phonons and their coupling to the electrons by linear response in r²SCAN, without spin–orbit coupling, and then the Boltzmann equation, whose result our own script scales to the converged plasma energy", "program": "dft", "known_error": "In our tests it gave 0.35 to 1.6 times the measured resistivities of 37 compounds, and typically 0.85 times."}, "notes": ["The mesh of phonons stands for a supercell 12 Å wide. The electrons' smearing of 0.4 eV, with which the phonons were calculated, can hide a weak charge-density wave. For the sums over the Fermi surface, the phonons and their coupling were interpolated onto a much denser mesh.", "The resistivity that is given without an axis is the inverse of the conductivity's mean over directions, the mean free path is a mean too, and the plasma energy a root mean square.", "Spin–orbit coupling is left out, which may matter with Ta.", "In our tests on 20 superconductors, λ in r²SCAN was typically 1.5 times the value inferred from experiment."], "values": {"resistivity_300K_microohm_cm": 27, "resistivity_by_axis_300K_microohm_cm": {"a": 25, "c": 32}, "resistivity_rise_300K_percent_per_K": 0.39, "resistivity_77K_microohm_cm": 3.9, "resistivity_of_8nm_wire_along_best_of_three_axes_300K_microohm_cm": 40, "current_weighted_mean_free_path_300K_nm": 5.1, "drude_lifetime_300K_fs": 7.0, "electronic_thermal_conductivity_by_wiedemann_franz_300K_W_per_m_K": 28, "plasma_energy_eV": 5.1, "plasma_energy_by_axis_eV": {"a": 5.1, "c": 5.1}, "root_mean_square_fermi_speed_1e6_m_per_s": 0.57, "states_of_both_spins_at_fermi_level_per_eV_per_atom": 0.43, "electron_phonon_coupling_lambda": 0.67, "transport_electron_phonon_coupling": 0.68, "phonon_energy_below_which_half_of_the_transport_coupling_lies_meV": 16, "phonon_energy_below_which_half_of_the_resistivity_at_77K_lies_meV": 13}, "structure": {"origin_choice": 2, "cell": {"a": 3.303, "c": 7.74}, "sites": [["Hf", "2c", 0.25, 0.25, 0.1488], ["Ta", "2c", 0.25, 0.25, 0.5876], ["N", "2c", 0.25, 0.25, 0.8664]], "relaxed_in": "r²SCAN", "starting_structure": "a calculated one, made by putting other elements into a structure from the Materials Project or the Crystallography Open Database and relaxing it with the learned potential PET-OMat"}, "ground_state": {"method": "r²SCAN", "program": "dft", "energy_above_hull_meV_per_atom": 48, "magnetic_order": "none"}, "notes_on_the_results": {"notes": ["In μΩ cm, the resistivity is 1207 times the transport coupling, λ_tr, over the square of the plasma energy in eV, times 0.91 for how fully 300 K excites the phonons, and times 0.94 for the rest: the current favours the states that scatter least, and the bands change within kT of the Fermi level. The rise with temperature and the value at 77 K are by Ziman's formula, which at 77 K lay 10 to 80% above the full Boltzmann equation in our tests.", "The wire is a square one along a, the best of three directions at right angles, whose walls scatter every electron diffusely. Wires in other directions may differ: in our two tests on cubic metals, they gave up to 7% more in NiAl, and about twice as much in ReO₃.", "The mean free path isn't scaled to the converged plasma energy, and its convergence with the mesh for the Fermi surface wasn't checked. With an eighth of the points on the mesh for the Fermi surface, the resistivity comes out within 1%, and changes by up to 3% along single directions, and the wire's differs by 13%. The full mesh's density of states is within 3% of the converged one. The phonons' own mesh wasn't refined. At q = (0, 0, 0.5), q = (0.5, 0, 0.5) and q = (0.5, 0.5, 0.5) in the reciprocal axes of the cell that is given, where a distortion would double the primitive cell, the phonons are merely interpolated, so an instability there could be missed."]}, "run_times": {"this_property": ["r²SCAN single point, 2 runs (6 atoms): 7 s (100 k-points) and 8 s (1,024 k-points) on 4 vCPUs (Intel Xeon).", "r²SCAN relaxation (6 atoms, 432 k-points, 2 steps): 13 s on 4 vCPUs (Intel Xeon Platinum 8259CL).", "r²SCAN DFPT electron–phonon coupling with its ground state, Boltzmann resistivity and Eliashberg equations (6 atoms, 432 k-points, 16-point q-mesh, 8,192-point fine k- and q-mesh): 9.9 min on 60 vCPUs (AMD EPYC).", "Together these used 10 vCPU-hours."]}}